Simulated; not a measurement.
{"fragment": "C2H4", "formula": "C2H4", "face": "IrSi(011)", "about": "Part of a network of reactions for the thermal atomic layer deposition of IrSi on itself. The slab was cut from the crystal at rev-vdW-DF2's lattice (a = 5.556, b = 3.295, c = 6.265 Å), and is 7.4 Å thick, with its lowest 50% of atoms held and Si outermost. In rev-vdW-DF2 it had the lowest surface energy, by only 1 to 3%, of 38 endings of 9 low-index faces that aren't polar, each in its smallest cell, at chemical potentials midway between those of the film's equilibria with its two neighbouring solids. In rev-vdW-DF2's tests of this slab with Cl, CO and an adatom, a finer k-mesh than the energies' moved an energy of adsorption by up to 0.03 eV (1.6%), and more held layers by 0.07 eV (4.1%), where the percentages are of those energies' mean size.", "method": "Plane-wave PAW DFT. rev-vdW-DF2 made the structures and vibrations, from starts that learned potentials proposed, and r²SCAN+rVV10, optB88-vdW and RPBE are single points on those structures. optB88-vdW is close kin to rev-vdW-DF2, so their agreement shows little, and RPBE has no dispersion, so it binds large fragments too weakly. A star marks what is adsorbed. Each fragment is alone in its cell on a clean face, where a film that grows is crowded and rough. Energies are electronic, with no zero-point energy unless they say so. The slab is Ir48Si48, with its lowest 48 atoms held, in a cell of 1.57 nm² by 22.5 Å, with a dipole correction. Its k-mesh is 2×2 shifted for structures and 2×2 shifted for energies, which are extrapolated from a Gaussian smearing of 0.2 eV. Each energy had a search for lower electronic states. rev-vdW-DF2's also tested for a magnet, and the other methods have spin only where it found one. Free molecules and solids were relaxed in rev-vdW-DF2 too, in cells and meshes of their own, and each method has one cutoff for them and the slab. Atoms count as bonded within 1.22 times the sum of their covalent radii plus 0.1 Å, and hollows of different stacking aren't told apart. Wavenumbers are with the slab held still, so by the reduced mass the stretch of a bond to one of its atoms is too low, by up to about half where that atom is much the lighter.", "search": "The learned potential PET-MAD relaxed 40 starts, which were made by docking it at random sites. It then tried 16 changes to the lowest. Another learned potential relaxed 96 more starts. DFT relaxed 3 of the proposed structures.", "known_errors": ["Against 9 binding energies of H, O and small molecules on Ru, Rh and Ir, derived from measurements, the mean absolute error was 0.33 eV (29% of the mean size) in rev-vdW-DF2, 0.49 (43%) in r²SCAN+rVV10, 0.33 (29%) in optB88-vdW and 0.29 (25%) in RPBE. In rev-vdW-DF2, all of them were too strong. RPBE's error is mostly that of NH₃ and two alkanes, which it binds too weakly or not at all. In rev-vdW-DF2, 7 differences between them of over 0.2 eV (0.61 on average) were 25% off, and 100% had the right sign. So rev-vdW-DF2 missed our pass mark (0.2 eV and 25%, with differences under 50% off and 85% right in sign). Trends between faces are barely tested. No measured case had a halogen, a precursor or a large ligand, or was on Mo or a compound.", "A random 75 early fragments were searched again, about three times as hard and from another seed. In rev-vdW-DF2 that found a state over 0.1 eV lower (3% of a mean formation energy) in 6 of them, by at most 0.8 eV. The larger ones among them had had about 50 to 65 starts on PET-MAD, where later ones have 112."], "adsorption_energy_eV": {"reaction": "C2H4(g) → C2H4*", "rev-vdW-DF2": -1.16, "r²SCAN+rVV10": -1.43, "optB88-vdW": -1.08, "RPBE": -0.47, "range": "0.96 eV, 93% of their mean size (0.35 eV without RPBE)", "signs": "agree"}, "formation_energy_eV": {"reaction": "2 CH4(g) → C2H4* + 2 H2(g)", "rev-vdW-DF2": 1.19, "r²SCAN+rVV10": 1.18, "optB88-vdW": 1.24, "RPBE": 1.96, "range": "0.78 eV, 56% of their mean size (0.06 eV without RPBE)", "signs": "agree"}, "desorption": {"about": "Whole, by detailed balance with an ideal gas, assuming that every collision sticks with no barrier, on 15 sites a nm². It may react sooner. The adsorbate's atoms vibrate harmonically on a rigid slab, with imaginary modes and those under 50 cm⁻¹ raised to that, which understates the entropy of what is loosely bound.", "°C": [200, 300, 400], "rev-vdW-DF2_zero_point_change_on_adsorbing_eV": 0.06, "free_energy_of_adsorption_at_10_Pa_eV": {"rev-vdW-DF2": [0.11, 0.37, 0.62], "r²SCAN+rVV10": [-0.16, 0.09, 0.35], "optB88-vdW": [0.19, 0.45, 0.7], "RPBE": [0.8, 1.06, 1.31]}, "log10_rate_constant_per_s": {"rev-vdW-DF2": [5.3, 7.4, 8.8], "r²SCAN+rVV10": [2.4, 5.0, 6.7], "optB88-vdW": [6.2, 8.1, 9.4], "RPBE": [12.7, 13.4, 13.9], "range": [10.3, 8.4, 7.2], "range_without_RPBE": [3.8, 3.1, 2.7]}}, "in_rev-vdW-DF2": {"bonded": "C to 1 Si; C to 1 Ir", "bonds_to_the_slab_Å": {"C1–Si(s)": [1.89], "C4–Ir(s)": [2.2]}, "own_bonds_Å": {"C1–H2": 1.1, "C1–H3": 1.1, "C1–C4": 1.53, "C4–H5": 1.1, "C4–H6": 1.1}, "bader_charge_e": -0.71, "bader_charges_e": {"C1": -0.65, "H2": 0.02, "H3": 0.02, "C4": -0.11, "H5": -0.0, "H6": 0.01}, "work_function_eV": {"clean": 4.95, "with_it": 4.79}, "d_band_centre_of_the_bonded_atoms_when_clean_eV": -2.08, "largest_move_of_a_slab_atom_Å": 0.25, "wavenumbers_cm-1": "132 155 205 443 576 672 726 936 948 1030 1105 1177 1372 1389 2887 2944 2997 3009", "poses_and_their_eV_above_it_on_the_structures_mesh": [["C to 1 Si; C to 1 Ir", 0.0], ["C to 1 Ir; C to 1 Si", 0.04], ["C to 1 Ir; C to 1 Si", 0.18]], "structure_Å": "C1 0.00 0.00 1.94; H2 -0.78 -0.39 2.61; H3 0.98 -0.10 2.43; C4 -0.25 1.43 1.43; H5 -1.32 1.67 1.51; H6 0.31 2.21 1.97; Si(s) 0.11 -0.76 0.21; Ir(s) 0.33 1.57 -0.68"}, "run_times": ["a search for a fragment's poses with the learned potential PET-MAD (102 atoms): 250 s on 16 vCPUs (Intel Xeon).", "relaxations with a learned potential, and not DFT (102 atoms): 11 s on one shared H100.", "rev-vdW-DF2 relaxation of a slab, 4 runs (96 to 102 atoms): 55 to 302 s each on 16 vCPUs (AMD EPYC).", "rev-vdW-DF2 single point on a slab, with a search for lower electronic states, 3 runs (96 to 102 atoms): 24 to 323 s each on 16 vCPUs (AMD EPYC).", "r²SCAN+rVV10 single point on a slab, with a search for lower electronic states, 2 runs (96 to 102 atoms): 124 to 126 s each on 16 vCPUs (AMD EPYC).", "optB88-vdW single point on a slab, with a search for lower electronic states, 2 runs (96 to 102 atoms): 24 to 43 s each on 16 vCPUs (AMD EPYC).", "RPBE single point on a slab, with a search for lower electronic states, 2 runs (96 to 102 atoms): 22 to 120 s each on 16 vCPUs (AMD EPYC, Intel Xeon).", "rev-vdW-DF2 force constants of an adsorbate by finite differences in the DFT code (102 atoms): 660 s on 16 vCPUs (AMD EPYC)."]}